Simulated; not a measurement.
{"formula": "Ca2PuIr2", "space_group": "Immm", "property": "Mössbauer parameters", "of": {"nucleus": "193Ir"}, "method": {"name": "r²SCAN", "program": "dft", "known_error": "These runs use the DFT code's usual PAW data, as the ground state did."}, "notes": ["The hyperfine field rests on the calculated magnetic order, leaves out its orbital and dipolar parts, which can be as large, and isn't given as a value. It has hardly been tested at this nucleus, and may be several times off.", "Spin–orbit coupling is left out, which can move the gradients at and beside Pu and Ir. In our tests it moved some heavy elements' by next to nothing, and Bi's in Bi₂Se₃ by over half.", "The gradients are those of the magnetic state, whose order, uneven filling of the orbitals or slight distortion can give a site a gradient or an asymmetry that the structure's symmetry forbids.", "The remaining notes are on the crystal's structure and ground state.", "A partly filled 5f shell has several states in r²SCAN, and a calculation can end in one that is up to 0.1 eV per atom above the lowest, with another gap and another ranking of the magnetic orders. In our tests, r²SCAN's volumes for metals with moments on plutonium ran from 6% too small to 10% too large.", "The ground state's moments on plutonium are the spins alone, without the orbital moments that spin–orbit coupling brings. The real moments on plutonium, and their order, may be quite different, and in many such metals they vanish.", "DFT can miss strong correlation in the 5f bands of plutonium, so the real states at the Fermi level may be quite different.", "r²SCAN can give a metal moments that are too large, or that the real one lacks, and can choose the wrong order."], "values": {"sites": {"Ir": {"isomer_shift_mm_per_s": 1.99, "quadrupole_splitting_mm_per_s": 3.2, "Vzz_1e21_V_per_m2": 20.4, "asymmetry": 0.32, "Vzz_axis": "along a", "contact_hyperfine_field_T": null}}}, "structure": {"cell": {"a": 4.26, "b": 5.856, "c": 9.343}, "sites": [["Ca", "4i", 0, 0, 0.3004], ["Pu", "2b", 0, 0.5, 0.5], ["Ir", "4g", 0, 0.2787, 0]], "relaxed_in": "r²SCAN", "starting_structure": "a calculated one from the Alexandria database"}, "ground_state": {"method": "r²SCAN", "program": "dft", "energy_above_hull_meV_per_atom": 0, "magnetic_order": "antiferromagnetic"}, "notes_on_the_results": {"notes": ["The parameters are for atoms at rest. Velocities are for the γ ray of 73 keV. The splitting has the sign of eQVzz, for the ground level's tabulated quadrupole moment Q of +751 mb (Stone, IAEA, INDC(NDS)-0833, 2021).", "At Ir the calculation gives a contact hyperfine field of size 2.6 T.", "By Löwdin's projections in the DFT code, Ir's d orbitals hold 8.01 electrons, and dxy + dx²−y² − (dxz + dyz)/2 − dz² is −0.05, with z along the axis of Vzz. These counts move charge from anions to cations, so they compare only between sites with like neighbours, and to about 0.03 electron. A positive imbalance makes Vzz more positive, but uneven p orbitals, which aren't counted, often outweigh it.", "The isomer shift is against Ir metal, from the density at the nucleus by a straight line that is fitted to the measured shifts of 7 sites. So few sites make the known error itself unsure, and five of them are complex ions, which we calculated in salts of our own choice."]}, "run_times": {"this_property": ["r²SCAN single point with electric field gradients (10 atoms, 1,680 k-points, spin-polarised): 2.1 min on 16 vCPUs (Intel Xeon).", "r²SCAN single point with electric field gradients on a coarser k-mesh as a check (10 atoms, 770 k-points, spin-polarised): 41 s on 16 vCPUs (Intel Xeon).", "r²SCAN single point (10 atoms, 384 k-points, spin-polarised): 51 s on 16 vCPUs (Intel Xeon).", "Together these used 58 vCPU-minutes."]}}